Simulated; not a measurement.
{"formula": "CrNi2Ir", "space_group": "Pmm2", "property": "Mössbauer parameters", "of": {"nucleus": "193Ir"}, "method": {"name": "r²SCAN", "program": "dft", "known_error": "These runs use the DFT code's usual PAW data, as the ground state did."}, "notes": ["The hyperfine field rests on the calculated magnetic order, leaves out its orbital and dipolar parts, which can be as large, and isn't given as a value. It has hardly been tested at this nucleus, and may be several times off.", "Spin–orbit coupling is left out, which can move the gradients at and beside Ir. In our tests it moved some heavy elements' by next to nothing, and Bi's in Bi₂Se₃ by over half.", "The gradients are those of the magnetic state, whose order, uneven filling of the orbitals or slight distortion can give a site a gradient or an asymmetry that the structure's symmetry forbids.", "Where the asymmetry is near 1, the signs and Vzz's axis say little.", "The remaining notes are on the crystal's structure and ground state.", "r²SCAN puts the magnetic metals Cr, Fe and Co too low in energy beside many of their compounds, so one that has been made can seem unstable, most of all where that element is among its competing phases.", "r²SCAN can give a metal moments that are too large, or that the real one lacks, and can choose the wrong order."], "values": {"sites": {"Ir": {"isomer_shift_mm_per_s": 1.28, "quadrupole_splitting_mm_per_s": 1.52, "Vzz_1e21_V_per_m2": 8.77, "asymmetry": 0.89, "Vzz_axis": "along b", "contact_hyperfine_field_T": null}}}, "structure": {"cell": {"a": 2.626, "b": 3.586, "c": 5.101}, "sites": [["Cr", "1a", 0, 0, 0], ["Ni", "1a", 0, 0, 0.4824], ["Ni", "1d", 0.5, 0.5, 0.2527], ["Ir", "1d", 0.5, 0.5, 0.7462]], "relaxed_in": "r²SCAN", "starting_structure": "a calculated one from the Alexandria database"}, "ground_state": {"method": "r²SCAN", "program": "dft", "energy_above_hull_meV_per_atom": 83, "magnetic_order": "antiferromagnetic"}, "notes_on_the_results": {"notes": ["The parameters are for atoms at rest. Velocities are for the γ ray of 73 keV. The splitting has the sign of eQVzz, for the ground level's tabulated quadrupole moment Q of +751 mb (Stone, IAEA, INDC(NDS)-0833, 2021).", "At Ir the calculation gives a contact hyperfine field of zero.", "By Löwdin's projections in the DFT code, Ir's d orbitals hold 7.99 electrons, and dxy + dx²−y² − (dxz + dyz)/2 − dz² is −0.05, with z along the axis of Vzz. These counts move charge from anions to cations, so they compare only between sites with like neighbours, and to about 0.03 electron. A positive imbalance makes Vzz more positive, but uneven p orbitals, which aren't counted, often outweigh it.", "The isomer shift is against Ir metal, from the density at the nucleus by a straight line that is fitted to the measured shifts of 7 sites. So few sites make the known error itself unsure, and five of them are complex ions, which we calculated in salts of our own choice."]}, "run_times": {"this_property": ["r²SCAN single point with electric field gradients (8 atoms, 4,096 k-points, spin-polarised): 3.9 min on 16 vCPUs (Intel Xeon).", "r²SCAN single point with electric field gradients on a coarser k-mesh as a check (8 atoms, 1,960 k-points, spin-polarised): 2.6 min on 16 vCPUs (Intel Xeon).", "r²SCAN single point (8 atoms, 960 k-points, spin-polarised): 83 s on 16 vCPUs (Intel Xeon).", "Together these used 2.1 vCPU-hours."]}}